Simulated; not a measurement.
{"defect": "a vacancy of O", "passivant": "S", "place": "1.2 Å into the amorphous HfO₂ from interface 1, amorphous HfO₂ under amorphous SiO₂", "stack": "amorphous HfO₂ on amorphous SiO₂", "series": ["the passivants of one O vacancy (at O222, a vacancy of O) in a stack of amorphous HfO₂ on amorphous SiO₂, by the passivant"], "model": "The clean cell has 225 atoms and is 11.0 × 11.0 Å in the plane. It repeats 12 Å of amorphous HfO₂ and 12 Å of amorphous SiO₂, with no vacuum. The periodic stack has 12 Å of amorphous HfO₂ and 12 Å of amorphous SiO₂, with two abrupt interfaces and no hydrogen. Both glasses were melted and quenched together, with walls to keep their cations from mixing, on the learned potential NEP89, and then annealed on the learned potential PET-MAD, while a restraint kept the layers from polarising along the normal. This one was chosen from 12 that r²SCAN relaxed, by their energies, gaps, built-in fields and odd coordinations. r²SCAN aged it by keeping whichever of 441 local disturbances lowered it, and relaxed its atoms and its period at a fixed area. It is one model of many possible local structures.", "method": "Plane-wave PAW DFT in our DFT code, with waves that fade out about a cutoff of 510 eV and end at 561, the one k-point (¼, ¼, ¼) and 0.01 eV of Gaussian smearing. The meta-GGA r²SCAN and the screened hybrid HSE06 each relaxed all the atoms, at a fixed lattice. The learned potential PET-MAD, which knows no charge, relaxed 34 starts of the bare defect and 42 with the passivant, and proposed their forms. Rough neutral single points, and then the relaxed states' orbitals, suggested which charges could be stable with the Fermi level between about -0.8 and 6.7 eV on HSE06's scale below. No charge past ±4 was tried, nor past ±2 in a cell that differs from the clean one only by an O atom or an added H. This case is an exception, as its search went on to +6. r²SCAN relaxed the likeliest forms, and any that were built by rule, with the charge +2, +1, 0 or −1 when bare and +6, +5, +4, +3, +2, +1 or 0 with the passivant. In each charge that the bare defect or the passivated one held, it also relaxed any new form among the lowest two that another learned potential found from those forms and 32 or more distortions. For the bare and the passivated defect that search had two rounds, whose starts and forms are counted together, repeats included. The second had more and other distortions, and handed up to twice as many forms to r²SCAN. HSE06 relaxed the lowest of them, and further starts. Each charge's lowest state was then solved again with a free spin and a search for lower electronic states. A charge counts only if it stays at the defect, and its periodic images are removed by this study's own solution of Komsa and Pasquarello's model for layered dielectrics. The single points are only of the charges that HSE06 holds. So small a cell can't show a shallow level. A layer's band edges are calculated apart, in the same functional on a k-mesh, and lined up by the potential at its inner atoms. They are the bulk material's, and lack a thin layer's confinement, though a monolayer's are those of the lone sheet. A crystal's have r²SCAN's shift from spin–orbit coupling, which nothing else has, and a glass's lie in the tails of its bands. No energy has vibrations or temperature.", "known_errors": "Against 10 measured activation energies of H₂'s reaction with dangling bonds and of the H's loss, with zero-point terms, HSE06 was 0.35 eV off on average (16% of their size). That missed our marks, but beat predicting no change between like cases. The others' mean misses were: HISS 0.36 eV (17%), r²SCAN 0.39 eV (18%). At the Si and Ge of a channel, its barriers counted from H₂ in the gas were on average 0.33 eV too low (21%), and its energies to free an H atom 0.48 eV too high (18%). Some of the measured barriers count from H₂ dissolved in the oxide, which could move that first error by 0.1 eV (6%) either way. Those are all in Si, SiGe, SiC or SiO₂, and no other material's, passivant's or step's energy was checked. r²SCAN's anharmonic X–H stretches were on average 2.6% from 12 measured ones, some of them on free surfaces. That failed our check, as it did no better between like cases than predicting no change. Against 10 measured levels of dangling bonds at Si and SiC under SiO₂, HSE06 was 0.58 eV off on average (28% of the gap). That failed our check, as it did no better between like cases than predicting no change. On Si its +1/0 levels were on average 0.31 eV too low (28%), and its 0/−1 levels 0.13 eV too high (12%). On SiC those of a C adatom over a second-layer C, which may not be the measured centre, were 2.01 eV too high (62%). Against 46 measured levels of main-group defects in bulk crystals, placed in the middle of such stacks' channels, HSE06 gave a value for 43, and was 0.13 eV off on average (7% of the gap). That missed our marks, but beat predicting no change between like cases. Against 24 measured levels of transition metals placed likewise, HSE06 was 0.18 eV off on average (13% of the gap). That passed our check. Against 9 measured levels in insulators, which are less surely assigned, HSE06 gave a value for 7, and was 0.54 eV off on average (8% of the insulator's calculated gap), mostly too low. That missed our marks, but beat predicting no change between like cases. Against 36 measured valence offsets at insulators, HSE06 was 0.73 eV off on average (36% of their size), mostly too low. That missed our marks, but beat predicting no change between like cases. HSE06's isotropic hyperfine couplings were a median of 22% from 9 measured ones. That missed our marks, but beat predicting no change between like cases. This stack's HSE06 barrier for holes from amorphous HfO₂ into amorphous SiO₂, as a mean over its interfaces, is 0.37 eV (36%) under the median of 2 laboratories' measurements. A 4×4 k-mesh moved r²SCAN's formation energies of seven defects by up to 0.03 eV (about 1%) in a stack on Si that is 12 Å wide, and a Si vacancy's by 0.18 eV (about 5%) in one of 11 Å. The search for forms had one round unless the method says two, and it can miss a lower one, above all in a glass. After one round, a harder search put some charge over 0.1 eV lower in r²SCAN in 18 of 70 random defects, by 0.55 eV on average (19% of those formation energies) and up to 1.3. After two, a third round did so in 8 of 50 others, by 0.47 eV on average (23% of those formation energies) and up to 1.0. A state with fewer than two unpaired electrons had our DFT code's light search for lower electronic states, and its standard one lowered none of 180 such states. In 139 defects, VASP's r²SCAN levels on the same structures differed by 0.02 eV on average (0.8% of the first layer's HSE06 gap). In 73 cases drawn at random, a wider search from another seed found a passivated form over 0.1 eV lower in r²SCAN for 21, by up to 3.44 eV (74% of its binding energy). In 69 cases, VASP's r²SCAN binding energy on the same structures differed by 0.03 eV on average (0.5%).", "notes": ["In HSE06's charge +6 the passivant has left the vacancy's neighbours, and bonds only to O114, O50 and O195. The vacancy has itself moved or spread, so that charge's energies and levels include a rearrangement, which the bare defect's may lack. ", "In HSE06's charge +5, +4 and +1 the passivated vacancy has moved or spread, by the test that the bare one has. Such a charge's energies and levels include that rearrangement.", "Bare: In r²SCAN charge +2 lies 0.79 eV lower, by its relaxation alone, once the defect has moved to a site nearby, which isn't counted here.", "Bare: No vacancy was annealed. An ionic glass can close up around an ionised one, so charge +2 may reach lower forms, which would raise its levels. In two bulk cells of amorphous IGZO, anneals gained 0.5 to 0.9 eV, though much of that may have been the glass's own ageing.", "With the passivant: In HSE06 these atoms have left their sites in the clean stack, by up to 2.3 Å: in charge +6, Hf40, O50, O78 and O195; in charge +5 and +4, Hf40, O50 and O78; in charge +3 and +2, Hf40; in charge +1, O91. The energies and levels of such a charge include that rearrangement.", "With the passivant: In charge +5 the atoms ended in different forms in HSE06 and r²SCAN, so part of their difference is one of structure.", "With the passivant: In HSE06's charge +6, +5, +4, +1 and 0 the stack has rebonded well beyond the defect, and an atom over 5 Å away has moved by over 1 Å. Its energy and levels include that rearrangement.", "With the passivant: In HSE06 the far atoms' potential fits the model of charge +6, +5 and +1 poorly, so its correction is less sure."], "conventions": "Edges, levels and orbitals count from each functional's own valence edge of amorphous HfO₂, where that layer comes nearest to the bare defect. A built-in field makes that edge vary with depth, which moves any energy that changes the charge. A binding energy is what it takes to remove the passivant, and a reaction energy is negative where passivation gives energy off. A solid element has its r²SCAN structure, a dense k-mesh, and no spin unless it's Cr, Mn, Fe, Co or Ni. An energy at an edge or at mid-gap has the Fermi level there in amorphous HfO₂, and each defect in its lowest held charge. Atoms keep their numbers in the clean stack, added ones follow those, and z runs across the layers. Each near atom is at its periodic image nearest the defect, so a bond may cross the cell's edge. An IAO charge is an atom's charge in our DFT code's intrinsic atomic orbitals.", "band_edges_eV": {"HSE06": {"amorphous HfO₂": {"valence": 0.0, "conduction": 5.55}, "amorphous SiO₂": {"valence": -0.81, "conduction": 6.66}}, "HISS": {"amorphous HfO₂": {"valence": 0.0, "conduction": 6.36}, "amorphous SiO₂": {"valence": -0.92, "conduction": 7.62}}, "TASK": {"amorphous HfO₂": {"valence": 0.0, "conduction": 5.32}, "amorphous SiO₂": {"valence": -0.83, "conduction": 7.67}}, "r²SCAN": {"amorphous HfO₂": {"valence": 0.0, "conduction": 4.44}, "amorphous SiO₂": {"valence": -0.73, "conduction": 5.63}}}, "binding_energy_eV": {"against a free S atom": {"with both in charge +2": {"HSE06": 2.3, "HISS": 2.39, "r²SCAN": 2.48}, "with both in charge +1": {"HSE06": 3.73, "HISS": 3.74, "r²SCAN": 4.05}, "with both in charge 0": {"HSE06": 5.92, "HISS": 6.05, "r²SCAN": 6.17}, "at the valence edge": {"HSE06": 10.27, "HISS": 12.31, "r²SCAN": 7.22}, "at mid-gap": {"HSE06": 3.81, "HISS": 3.61, "r²SCAN": 4.6}, "at the conduction edge": {"HSE06": 5.92, "HISS": 6.05, "r²SCAN": 6.17}}}, "reaction_energy_at_mid-gap_eV": {"exchanging atoms with orthorhombic S₈": {"HSE06": -0.96, "HISS": -0.92, "r²SCAN": -1.65}, "from H₂S, giving off H₂": {"HSE06": -0.54, "HISS": -0.42, "r²SCAN": -1.37}}, "effect on the gap of amorphous HfO₂": {"bare, it has a deep level in the gap; with the passivant, it has a deep level in the gap, but in charge +6 the passivant has left the vacancy, though the search didn't reach charge +8, which may be lower": ["HSE06", "HISS", "TASK", "r²SCAN"]}, "lowest_held_charges_as_the_Fermi_level_rises_through_that_gap": {"bare": {"HSE06": ["+2", "0"], "HISS": ["+2", "0"], "TASK": ["+2", "0"], "r²SCAN": ["+2", "0"]}, "passivated": {"HSE06": ["+6", "+4", "0"], "HISS": ["+6", "+4", "0"], "TASK": ["+6", "+4", "0"], "r²SCAN": ["+6", "+4", "0"]}}, "charge_transition_levels_eV": {"bare": {"+2/+1, which are never the lowest together in HSE06": {"HSE06": 3.97, "HISS": 4.49, "TASK": 3.62, "r²SCAN": 3.05}, "+2/0": {"HSE06": 3.84, "HISS": 4.39, "TASK": 3.49, "r²SCAN": 3.01}, "+1/0, which are never the lowest together in HSE06": {"HSE06": 3.7, "HISS": 4.3, "TASK": 3.35, "r²SCAN": 2.97}}, "passivated": {"+6/+5, which are never the lowest together in HSE06": {"HSE06": 2.53, "HISS": 3.05, "TASK": 1.85, "r²SCAN": 1.49}, "+6/+4": {"HSE06": 1.81, "HISS": 2.26, "TASK": 1.29, "r²SCAN": 1.0}, "+5/+4, which are never the lowest together in HSE06": {"HSE06": 1.09, "HISS": 1.48, "TASK": 0.73, "r²SCAN": 0.51}, "+4/+3, which are never the lowest together in HSE06": {"HSE06": 3.16, "HISS": 3.73, "TASK": 2.33, "r²SCAN": 2.13}, "+4/0": {"HSE06": 2.1, "HISS": 2.63, "TASK": 1.3, "r²SCAN": 1.27}, "+3/+2, which are never the lowest together in HSE06": {"HSE06": 1.2, "HISS": 1.66, "TASK": 0.48, "r²SCAN": 0.61}, "+2/+1, which are never the lowest together in HSE06": {"HSE06": 2.54, "HISS": 3.14, "TASK": 1.9, "r²SCAN": 1.48}, "+1/0, which are never the lowest together in HSE06": {"HSE06": 1.51, "HISS": 1.99, "TASK": 0.51, "r²SCAN": 0.85}}}, "agreement_of_the_functionals": {"spread_of_the_binding_energy_at_mid-gap": "0.99 eV, or 26% of HSE06's binding energy", "all_give_the_reaction_with_the_elements_one_sign": true}, "bare_at_mid-gap_in_HSE06": [{"charge": "+2", "net_spin_moment_mu_B": 0, "atoms": [{"atom": "Hf24", "bonds_angstrom": {"O72": 1.946, "O191": 2.018, "O162": 2.038, "O195": 2.071, "O80": 2.075}, "iao_charge": 1.65, "iao_charge_in_the_clean_stack": 1.61}, {"atom": "Hf40", "bonds_angstrom": {"O46": 1.954, "O207": 2.05, "O114": 2.058, "O198": 2.083, "O209": 2.088}, "iao_charge": 1.69, "iao_charge_in_the_clean_stack": 1.68}, {"atom": "Hf20", "bonds_angstrom": {"O50": 2.0, "O195": 2.068, "O91": 2.097, "O106": 2.138, "O69": 2.152, "O109": 2.165}, "iao_charge": 1.53, "iao_charge_in_the_clean_stack": 1.57}, {"atom": "Hf3", "bonds_angstrom": {"O78": 1.927, "O80": 1.997, "O120": 2.005, "O79": 2.024, "O109": 2.162}, "iao_charge": 1.51, "iao_charge_in_the_clean_stack": 1.56}, {"atom": "O114", "bonds_angstrom": {"Hf40": 2.058, "Hf36": 2.079, "Hf25": 2.21}, "bond_angles_degrees": [102.7, 106.7, 109.1], "iao_charge": -0.8, "iao_charge_in_the_clean_stack": -0.81}, {"atom": "Hf10", "bonds_angstrom": {"O179": 1.921, "O177": 2.014, "O215": 2.021, "O91": 2.035, "O195": 2.404}, "iao_charge": 1.62, "iao_charge_in_the_clean_stack": 1.6}, {"atom": "O220", "bonds_angstrom": {"Hf17": 2.006, "Hf8": 2.126, "Hf25": 2.14}, "bond_angles_degrees": [105.1, 120.3, 122.4], "iao_charge": -0.78, "iao_charge_in_the_clean_stack": -0.79}, {"atom": "Hf17", "bonds_angstrom": {"O194": 1.95, "O220": 2.006, "O219": 2.034, "O56": 2.055, "O211": 2.099}, "iao_charge": 1.57, "iao_charge_in_the_clean_stack": 1.56}], "distances_across_the_defect_angstrom": {"Hf24–Hf20": 3.66, "Hf24–Hf40": 4.73, "Hf40–Hf20": 4.83}, "new_bonds_angstrom": {"Hf14–O171": 2.52, "Hf40–O209": 2.09}, "broken_bonds_angstrom": {"Hf3–O114": 3.24, "Hf10–O220": 3.05, "Hf17–O78": 3.15, "Hf28–O89": 2.86, "Hf33–O195": 3.01, "Hf40–O50": 3.15}, "largest_move_of_a_host_atom_angstrom": {"within 5 Å": 1.16, "beyond": 0.82}, "included_correction_for_periodic_images_eV": 0.14}], "passivated_in_HSE06": [{"charge": "+6", "net_spin_moment_mu_B": 0, "atoms": [{"atom": "S226", "bonds_angstrom": {"O114": 1.507, "O50": 1.526, "O195": 1.6}, "bond_angles_degrees": [93.5, 98.7, 103.8], "iao_charge": 1.73}, {"atom": "Hf2", "bonds_angstrom": {"O103": 2.034, "O108": 2.073, "O105": 2.074, "O97": 2.122, "O211": 2.154, "O120": 2.178}, "iao_charge": 1.57, "iao_charge_in_the_clean_stack": 1.54}, {"atom": "O89", "bonds_angstrom": {"Hf26": 1.988, "Hf31": 2.122, "Hf28": 2.33}, "bond_angles_degrees": [100.0, 104.5, 147.5], "iao_charge": -0.77, "iao_charge_in_the_clean_stack": -0.8}, {"atom": "Hf3", "bonds_angstrom": {"O78": 2.023, "O79": 2.036, "O80": 2.091, "O97": 2.091, "O120": 2.132, "O109": 2.149}, "iao_charge": 1.52, "iao_charge_in_the_clean_stack": 1.56}, {"atom": "O114", "bonds_angstrom": {"S226": 1.507, "Hf40": 2.119}, "bond_angles_degrees": [117.7], "iao_charge": -0.8, "iao_charge_in_the_clean_stack": -0.81}, {"atom": "Hf6", "bonds_angstrom": {"O107": 1.943, "O171": 2.062, "O77": 2.069, "O119": 2.075, "O80": 2.148, "O191": 2.313}, "iao_charge": 1.56, "iao_charge_in_the_clean_stack": 1.6}, {"atom": "O98", "bonds_angstrom": {"Hf14": 2.078, "Hf34": 2.13, "Hf40": 2.153}, "bond_angles_degrees": [102.7, 111.2, 139.1], "iao_charge": -0.79, "iao_charge_in_the_clean_stack": -0.76}, {"atom": "Hf9", "bonds_angstrom": {"O160": 2.0, "O184": 2.027, "O113": 2.056, "O163": 2.066, "O56": 2.157}, "iao_charge": 1.64, "iao_charge_in_the_clean_stack": 1.58}], "new_bonds_angstrom": {"Hf3–O97": 2.09, "Hf10–O210": 2.16, "Hf12–O74": 2.58, "Hf14–O171": 2.2, "Hf22–O102": 2.16, "Hf36–O78": 2.21, "Hf40–O98": 2.15, "Hf40–O164": 2.31, "Hf40–O209": 2.08, "O50–S226": 1.53, "O114–S226": 1.51, "O195–S226": 1.6}, "broken_bonds_angstrom": {"Hf2–O89": 2.96, "Hf3–O114": 4.04, "Hf6–O98": 3.63, "Hf9–O204": 3.1, "Hf10–O195": 3.86, "Hf11–O69": 3.14, "Hf12–O194": 3.38, "Hf17–O78": 4.78, "Hf18–O171": 2.93, "Hf21–O102": 3.14, "Hf25–O114": 3.84, "Hf29–O97": 3.43, "Hf31–O85": 2.88, "Hf33–O195": 4.5, "Hf36–O114": 3.08, "Hf40–O50": 3.52}, "largest_move_of_a_host_atom_angstrom": {"within 5 Å": 2.45, "beyond": 1.19}, "included_correction_for_periodic_images_eV": 0.61}, {"charge": "+5", "net_spin_moment_mu_B": 1, "atoms": [{"atom": "S226", "bonds_angstrom": {"O114": 1.5, "O50": 1.527, "Hf24": 2.916}, "bond_angles_degrees": [97.7, 105.1, 113.4], "iao_charge": 1.32}, {"atom": "Hf2", "bonds_angstrom": {"O103": 2.029, "O108": 2.078, "O105": 2.09, "O97": 2.1, "O120": 2.131, "O211": 2.142}, "iao_charge": 1.56, "iao_charge_in_the_clean_stack": 1.54}, {"atom": "O89", "bonds_angstrom": {"Hf26": 1.985, "Hf31": 2.143, "Hf28": 2.272}, "bond_angles_degrees": [100.9, 105.5, 146.7], "iao_charge": -0.76, "iao_charge_in_the_clean_stack": -0.8}, {"atom": "Hf3", "bonds_angstrom": {"O80": 1.989, "O78": 2.023, "O79": 2.047, "O120": 2.131, "O97": 2.143, "O109": 2.16}, "iao_charge": 1.51, "iao_charge_in_the_clean_stack": 1.56}, {"atom": "O114", "bonds_angstrom": {"S226": 1.5, "Hf40": 2.125}, "bond_angles_degrees": [114.8], "iao_charge": -0.73, "iao_charge_in_the_clean_stack": -0.81}, {"atom": "Hf6", "bonds_angstrom": {"O107": 1.936, "O77": 2.093, "O171": 2.094, "O80": 2.098, "O119": 2.101, "O191": 2.292}, "iao_charge": 1.58, "iao_charge_in_the_clean_stack": 1.6}, {"atom": "O98", "bonds_angstrom": {"Hf14": 2.084, "Hf40": 2.112, "Hf34": 2.128}, "bond_angles_degrees": [104.1, 110.0, 140.4], "iao_charge": -0.78, "iao_charge_in_the_clean_stack": -0.76}, {"atom": "Hf10", "bonds_angstrom": {"O179": 1.901, "O215": 2.039, "O177": 2.042, "O91": 2.081, "O210": 2.19}, "iao_charge": 1.63, "iao_charge_in_the_clean_stack": 1.6}], "new_bonds_angstrom": {"Hf3–O97": 2.14, "Hf10–O210": 2.19, "Hf14–O171": 2.25, "Hf22–O102": 2.23, "Hf22–O216": 2.35, "Hf24–S226": 2.92, "Hf36–O78": 2.18, "Hf37–O186": 2.51, "Hf40–O98": 2.11, "Hf40–O164": 2.26, "Hf40–O209": 2.05, "O50–S226": 1.53, "O114–S226": 1.5}, "broken_bonds_angstrom": {"Hf2–O89": 2.96, "Hf3–O114": 3.99, "Hf6–O98": 3.57, "Hf10–O195": 2.85, "Hf10–O220": 3.23, "Hf11–O69": 2.91, "Hf17–O78": 4.73, "Hf18–O171": 2.83, "Hf22–O82": 3.06, "Hf25–O114": 3.68, "Hf29–O97": 3.36, "Hf33–O195": 2.96, "Hf36–O114": 2.87, "Hf40–O50": 3.54}, "largest_move_of_a_host_atom_angstrom": {"within 5 Å": 2.28, "beyond": 1.06}, "hirshfeld_spins": {"S226": 0.51, "O114": 0.15, "O50": 0.14}, "hyperfine_couplings_MHz": [{"atom": "S226", "isotope": "S-33", "isotropic": 47.6, "principal_values": [-24.3, -17.4, 184.6]}, {"atom": "O114", "isotope": "O-17", "isotropic": -20.5, "principal_values": [-76.2, 6.4, 8.3]}, {"atom": "O50", "isotope": "O-17", "isotropic": -18.5, "principal_values": [-68.0, 5.3, 7.3]}, {"atom": "Hf24", "isotope": "Hf-177", "isotropic": 20.0, "principal_values": [16.4, 16.9, 26.8]}], "localised_orbitals": [{"eV": -0.56, "spin": "up", "filling": 1.0, "share_on_the_near_atoms": 0.89, "largest_shares": {"S226": 0.42, "O114": 0.14, "O50": 0.13}}, {"eV": 1.88, "spin": "down", "filling": 0.0, "share_on_the_near_atoms": 0.95, "largest_shares": {"S226": 0.5, "O114": 0.14, "O50": 0.13}}], "included_correction_for_periodic_images_eV": 0.26}, {"charge": "+4", "net_spin_moment_mu_B": 0, "atoms": [{"atom": "S226", "bonds_angstrom": {"O114": 1.567, "O50": 1.625, "Hf24": 2.761}, "bond_angles_degrees": [101.4, 102.0, 111.3], "iao_charge": 0.88}, {"atom": "Hf2", "bonds_angstrom": {"O103": 2.027, "O108": 2.073, "O97": 2.089, "O105": 2.09, "O120": 2.125, "O211": 2.144}, "iao_charge": 1.55, "iao_charge_in_the_clean_stack": 1.54}, {"atom": "O89", "bonds_angstrom": {"Hf26": 1.987, "Hf31": 2.16, "Hf28": 2.261}, "bond_angles_degrees": [101.1, 105.4, 146.9], "iao_charge": -0.76, "iao_charge_in_the_clean_stack": -0.8}, {"atom": "Hf3", "bonds_angstrom": {"O80": 1.983, "O78": 1.998, "O79": 2.035, "O120": 2.129, "O97": 2.155, "O109": 2.162}, "iao_charge": 1.5, "iao_charge_in_the_clean_stack": 1.56}, {"atom": "O114", "bonds_angstrom": {"S226": 1.567, "Hf40": 2.065, "Hf36": 2.68}, "bond_angles_degrees": [110.4, 112.7, 130.9], "iao_charge": -0.75, "iao_charge_in_the_clean_stack": -0.81}, {"atom": "Hf6", "bonds_angstrom": {"O107": 1.939, "O77": 2.087, "O119": 2.099, "O80": 2.119, "O171": 2.124, "O191": 2.266}, "iao_charge": 1.59, "iao_charge_in_the_clean_stack": 1.6}, {"atom": "O98", "bonds_angstrom": {"Hf14": 2.078, "Hf40": 2.094, "Hf34": 2.115}, "bond_angles_degrees": [104.6, 110.1, 136.3], "iao_charge": -0.78, "iao_charge_in_the_clean_stack": -0.76}, {"atom": "Hf10", "bonds_angstrom": {"O179": 1.9, "O177": 2.041, "O215": 2.041, "O91": 2.109, "O210": 2.186, "O195": 2.814}, "iao_charge": 1.63, "iao_charge_in_the_clean_stack": 1.6}], "new_bonds_angstrom": {"Hf3–O97": 2.16, "Hf10–O210": 2.19, "Hf14–O171": 2.27, "Hf22–O102": 2.25, "Hf22–O216": 2.38, "Hf24–S226": 2.76, "Hf36–O78": 2.22, "Hf37–O186": 2.54, "Hf40–O98": 2.09, "Hf40–O164": 2.27, "Hf40–O209": 2.06, "O50–S226": 1.62, "O114–S226": 1.57}, "broken_bonds_angstrom": {"Hf2–O89": 2.94, "Hf3–O114": 4.03, "Hf6–O98": 3.49, "Hf10–O220": 3.17, "Hf17–O78": 4.69, "Hf22–O82": 3.03, "Hf25–O114": 3.59, "Hf29–O97": 3.34, "Hf40–O50": 3.45, "Hf40–O207": 2.86}, "largest_move_of_a_host_atom_angstrom": {"within 5 Å": 2.22, "beyond": 1.03}, "localised_orbitals": [{"eV": 0.27, "spin": "both", "filling": 1.0, "share_on_the_near_atoms": 0.95, "largest_shares": {"S226": 0.49, "O114": 0.16, "O50": 0.13}}], "included_correction_for_periodic_images_eV": 0.04}, {"charge": "+3", "net_spin_moment_mu_B": 1, "atoms": [{"atom": "S226", "bonds_angstrom": {"O50": 1.562, "Hf40": 2.702, "Hf24": 2.739}, "bond_angles_degrees": [99.1, 111.5, 149.4], "iao_charge": 0.53}, {"atom": "Hf2", "bonds_angstrom": {"O103": 2.025, "O97": 2.032, "O108": 2.071, "O89": 2.118, "O211": 2.128, "O120": 2.134}, "iao_charge": 1.53, "iao_charge_in_the_clean_stack": 1.54}, {"atom": "O105", "bonds_angstrom": {"Hf31": 2.06, "Hf39": 2.129, "Hf29": 2.201}, "bond_angles_degrees": [107.3, 112.8, 139.8], "iao_charge": -0.78, "iao_charge_in_the_clean_stack": -0.77}, {"atom": "Hf6", "bonds_angstrom": {"O107": 1.946, "O171": 2.066, "O77": 2.1, "O80": 2.11, "O119": 2.14, "O191": 2.321}, "iao_charge": 1.58, "iao_charge_in_the_clean_stack": 1.6}, {"atom": "O98", "bonds_angstrom": {"Hf14": 2.094, "Hf40": 2.11, "Hf34": 2.134}, "bond_angles_degrees": [101.1, 110.3, 141.1], "iao_charge": -0.78, "iao_charge_in_the_clean_stack": -0.76}, {"atom": "Hf11", "bonds_angstrom": {"O181": 2.045, "O84": 2.078, "O194": 2.109, "O163": 2.123, "O65": 2.136, "O204": 2.198}, "iao_charge": 1.61, "iao_charge_in_the_clean_stack": 1.6}, {"atom": "O69", "bonds_angstrom": {"Hf20": 2.087, "Hf8": 2.131, "Hf34": 2.154}, "bond_angles_degrees": [97.0, 102.1, 108.7], "iao_charge": -0.79, "iao_charge_in_the_clean_stack": -0.83}, {"atom": "Hf28", "bonds_angstrom": {"O75": 2.001, "O216": 2.005, "O115": 2.019, "O183": 2.041, "O92": 2.139, "O212": 2.348}, "iao_charge": 1.57, "iao_charge_in_the_clean_stack": 1.59}], "new_bonds_angstrom": {"Hf14–O171": 2.45, "Hf24–S226": 2.74, "Hf39–O105": 2.13, "Hf40–O98": 2.11, "Hf40–O164": 2.53, "Hf40–O209": 2.05, "Hf40–S226": 2.7, "O50–S226": 1.56}, "broken_bonds_angstrom": {"Hf2–O105": 2.97, "Hf6–O98": 3.72, "Hf11–O69": 2.84, "Hf28–O89": 3.31, "Hf40–O50": 3.33, "Hf40–O114": 3.67}, "largest_move_of_a_host_atom_angstrom": {"within 5 Å": 1.68, "beyond": 0.78}, "hirshfeld_spins": {"S226": 0.61, "O50": 0.2}, "hyperfine_couplings_MHz": [{"atom": "S226", "isotope": "S-33", "isotropic": 33.7, "principal_values": [-42.4, -38.1, 181.7]}, {"atom": "O50", "isotope": "O-17", "isotropic": -22.1, "principal_values": [-93.9, 13.5, 14.1]}, {"atom": "O114", "isotope": "O-17", "isotropic": -45.1, "principal_values": [-72.6, -31.4, -31.3]}, {"atom": "O46", "isotope": "O-17", "isotropic": -11.2, "principal_values": [-20.8, -6.5, -6.4]}], "localised_orbitals": [{"eV": -0.57, "spin": "up", "filling": 1.0, "share_on_the_near_atoms": 0.68, "largest_shares": {"S226": 0.34, "O114": 0.14, "O50": 0.13}}, {"eV": 1.95, "spin": "down", "filling": 0.0, "share_on_the_near_atoms": 0.95, "largest_shares": {"S226": 0.58, "O50": 0.18}}], "included_correction_for_periodic_images_eV": 0.32}, {"charge": "+2", "net_spin_moment_mu_B": 0, "atoms": [{"atom": "S226", "bonds_angstrom": {"O50": 1.67, "Hf40": 2.648, "Hf24": 2.698}, "bond_angles_degrees": [94.7, 108.1, 129.4], "iao_charge": 0.05}, {"atom": "Hf2", "bonds_angstrom": {"O103": 2.019, "O97": 2.03, "O108": 2.067, "O89": 2.12, "O211": 2.125, "O120": 2.128}, "iao_charge": 1.52, "iao_charge_in_the_clean_stack": 1.54}, {"atom": "O105", "bonds_angstrom": {"Hf31": 2.047, "Hf39": 2.144, "Hf29": 2.2}, "bond_angles_degrees": [107.1, 113.3, 139.2], "iao_charge": -0.78, "iao_charge_in_the_clean_stack": -0.77}, {"atom": "Hf6", "bonds_angstrom": {"O107": 1.944, "O171": 2.083, "O77": 2.104, "O119": 2.137, "O80": 2.164, "O191": 2.257}, "iao_charge": 1.59, "iao_charge_in_the_clean_stack": 1.6}, {"atom": "O98", "bonds_angstrom": {"Hf14": 2.084, "Hf34": 2.092, "Hf40": 2.158}, "bond_angles_degrees": [101.1, 109.8, 134.6], "iao_charge": -0.79, "iao_charge_in_the_clean_stack": -0.76}, {"atom": "Hf28", "bonds_angstrom": {"O216": 2.003, "O75": 2.008, "O115": 2.016, "O183": 2.04, "O92": 2.132, "O212": 2.347}, "iao_charge": 1.57, "iao_charge_in_the_clean_stack": 1.59}, {"atom": "O89", "bonds_angstrom": {"Hf26": 2.058, "Hf2": 2.12, "Hf31": 2.176}, "bond_angles_degrees": [98.5, 109.8, 149.8], "iao_charge": -0.78, "iao_charge_in_the_clean_stack": -0.8}, {"atom": "Hf40", "bonds_angstrom": {"O46": 1.955, "O209": 2.09, "O207": 2.11, "O198": 2.147, "O98": 2.158, "S226": 2.648}, "iao_charge": 1.6, "iao_charge_in_the_clean_stack": 1.68}], "new_bonds_angstrom": {"Hf14–O171": 2.51, "Hf24–S226": 2.7, "Hf39–O105": 2.14, "Hf40–O98": 2.16, "Hf40–O209": 2.09, "Hf40–S226": 2.65, "O44–Si136": 1.94, "O50–S226": 1.67}, "broken_bonds_angstrom": {"Hf2–O105": 3.0, "Hf6–O98": 3.72, "Hf28–O89": 3.29, "Hf40–O50": 3.24, "Hf40–O114": 3.44}, "largest_move_of_a_host_atom_angstrom": {"within 5 Å": 1.42, "beyond": 0.78}, "localised_orbitals": [{"eV": -0.55, "spin": "both", "filling": 1.0, "share_on_the_near_atoms": 0.47, "largest_shares": {"S226": 0.23, "O50": 0.09, "O81": 0.08, "O105": 0.05}}, {"eV": 0.34, "spin": "both", "filling": 1.0, "share_on_the_near_atoms": 0.95, "largest_shares": {"S226": 0.61, "O50": 0.19}}, {"eV": 4.6, "spin": "both", "filling": 0.0, "share_on_the_near_atoms": 0.83, "largest_shares": {"S226": 0.26, "Hf24": 0.15, "O50": 0.11, "Hf40": 0.08}}], "included_correction_for_periodic_images_eV": 0.14}, {"charge": "+1", "net_spin_moment_mu_B": 1, "atoms": [{"atom": "S226", "bonds_angstrom": {"Hf24": 2.583, "Hf40": 2.666}, "bond_angles_degrees": [95.9], "iao_charge": -0.25}, {"atom": "Hf1", "bonds_angstrom": {"O224": 1.967, "O210": 1.975, "O47": 2.013, "O215": 2.075, "O43": 2.108}, "iao_charge": 1.58, "iao_charge_in_the_clean_stack": 1.58}, {"atom": "O79", "bonds_angstrom": {"Hf3": 2.063, "Hf35": 2.109, "Hf6": 2.182}, "bond_angles_degrees": [96.5, 109.2, 116.1], "iao_charge": -0.79, "iao_charge_in_the_clean_stack": -0.74}, {"atom": "Hf5", "bonds_angstrom": {"O218": 2.047, "O63": 2.112, "O212": 2.172, "O54": 2.191, "O213": 2.195, "O183": 2.207, "O214": 2.267}, "iao_charge": 1.61, "iao_charge_in_the_clean_stack": 1.62}, {"atom": "O170", "bonds_angstrom": {"Si138": 1.62, "Hf21": 2.017}, "bond_angles_degrees": [140.9], "iao_charge": -0.87, "iao_charge_in_the_clean_stack": -0.86}, {"atom": "Hf6", "bonds_angstrom": {"O98": 2.001, "O107": 2.052, "O77": 2.066, "O171": 2.176, "O79": 2.182, "O119": 2.201, "O191": 2.413}, "iao_charge": 1.53, "iao_charge_in_the_clean_stack": 1.6}, {"atom": "O80", "bonds_angstrom": {"Hf24": 2.002, "Hf3": 2.119, "Hf20": 2.226}, "bond_angles_degrees": [102.1, 114.1, 127.7], "iao_charge": -0.78, "iao_charge_in_the_clean_stack": -0.8}, {"atom": "Hf9", "bonds_angstrom": {"O113": 2.031, "O163": 2.059, "O160": 2.082, "O184": 2.128, "O56": 2.229, "O100": 2.29, "O64": 2.656}, "iao_charge": 1.59, "iao_charge_in_the_clean_stack": 1.58}], "new_bonds_angstrom": {"Hf6–O79": 2.18, "Hf8–O71": 2.77, "Hf9–O64": 2.66, "Hf9–O100": 2.29, "Hf10–O210": 2.35, "Hf14–O50": 2.18, "Hf16–O60": 2.68, "Hf17–O69": 2.12, "Hf17–O106": 2.39, "Hf19–O76": 2.41, "Hf20–O80": 2.23, "Hf22–O102": 2.27, "Hf22–O216": 2.69, "Hf23–O215": 2.47, "Hf24–O114": 2.47, "Hf24–S226": 2.58, "Hf25–O56": 2.11, "Hf34–O91": 2.1, "Hf35–O120": 2.79, "Hf38–O73": 2.58, "Hf38–O103": 2.48, "Hf39–O105": 2.25, "Hf40–O209": 2.15, "Hf40–S226": 2.67, "O44–Si136": 1.98}, "broken_bonds_angstrom": {"Hf1–O79": 3.19, "Hf5–O170": 2.86, "Hf6–O80": 2.96, "Hf9–O204": 3.47, "Hf10–O91": 4.4, "Hf17–O78": 3.69, "Hf20–O50": 3.88, "Hf22–O113": 3.24, "Hf24–O195": 3.55, "Hf25–O114": 3.38, "Hf28–O89": 3.25, "Hf29–O56": 3.33, "Hf34–O69": 3.83, "Hf35–O43": 3.29, "Hf38–O109": 3.08}, "largest_move_of_a_host_atom_angstrom": {"within 5 Å": 1.77, "beyond": 1.32}, "hirshfeld_spins": {"S226": 0.76}, "hyperfine_couplings_MHz": [{"atom": "S226", "isotope": "S-33", "isotropic": 16.2, "principal_values": [-65.0, -64.0, 177.6]}, {"atom": "O49", "isotope": "O-17", "isotropic": -30.3, "principal_values": [-41.4, -24.8, -24.8]}, {"atom": "O91", "isotope": "O-17", "isotropic": -16.6, "principal_values": [-28.8, -10.5, -10.4]}, {"atom": "O50", "isotope": "O-17", "isotropic": -9.4, "principal_values": [-18.6, -4.9, -4.7]}], "localised_orbitals": [{"eV": 0.05, "spin": "up", "filling": 1.0, "share_on_the_near_atoms": 0.84, "largest_shares": {"S226": 0.52, "O91": 0.11}}, {"eV": 0.15, "spin": "down", "filling": 1.0, "share_on_the_near_atoms": 0.9, "largest_shares": {"S226": 0.63}}, {"eV": 0.15, "spin": "up", "filling": 1.0, "share_on_the_near_atoms": 0.87, "largest_shares": {"S226": 0.48, "O72": 0.13, "O46": 0.1}}, {"eV": 0.38, "spin": "down", "filling": 1.0, "share_on_the_near_atoms": 0.91, "largest_shares": {"S226": 0.53, "O46": 0.11, "O72": 0.1}}, {"eV": 2.89, "spin": "down", "filling": 0.0, "share_on_the_near_atoms": 0.96, "largest_shares": {"S226": 0.69}}], "included_correction_for_periodic_images_eV": -0.01}, {"charge": "0", "net_spin_moment_mu_B": 0, "atoms": [{"atom": "S226", "bonds_angstrom": {"Hf24": 2.469, "Hf20": 2.555, "Hf40": 2.583}, "bond_angles_degrees": [84.8, 119.4, 121.2], "iao_charge": -0.58}, {"atom": "Hf5", "bonds_angstrom": {"O218": 2.053, "O63": 2.124, "O183": 2.141, "O213": 2.179, "O212": 2.194, "O54": 2.217, "O214": 2.353}, "iao_charge": 1.61, "iao_charge_in_the_clean_stack": 1.62}, {"atom": "O170", "bonds_angstrom": {"Si138": 1.613, "Hf21": 2.001}, "bond_angles_degrees": [142.8], "iao_charge": -0.87, "iao_charge_in_the_clean_stack": -0.86}, {"atom": "Hf9", "bonds_angstrom": {"O184": 2.04, "O160": 2.056, "O56": 2.061, "O163": 2.154, "O100": 2.305, "O113": 2.305}, "iao_charge": 1.63, "iao_charge_in_the_clean_stack": 1.58}, {"atom": "O204", "bonds_angstrom": {"Hf13": 2.05, "Hf12": 2.053, "Hf11": 2.159}, "bond_angles_degrees": [91.6, 132.6, 133.8], "iao_charge": -0.77, "iao_charge_in_the_clean_stack": -0.78}, {"atom": "Hf10", "bonds_angstrom": {"O179": 1.917, "O91": 2.039, "O177": 2.044, "O215": 2.048, "O195": 2.144}, "iao_charge": 1.59, "iao_charge_in_the_clean_stack": 1.6}, {"atom": "O220", "bonds_angstrom": {"Hf17": 2.007, "Hf25": 2.052, "Hf8": 2.168}, "bond_angles_degrees": [110.3, 111.9, 124.2], "iao_charge": -0.77, "iao_charge_in_the_clean_stack": -0.79}, {"atom": "Hf11", "bonds_angstrom": {"O181": 1.996, "O84": 2.021, "O163": 2.089, "O194": 2.146, "O204": 2.159, "O65": 2.266}, "iao_charge": 1.59, "iao_charge_in_the_clean_stack": 1.6}], "new_bonds_angstrom": {"Hf8–O71": 2.5, "Hf9–O100": 2.3, "Hf14–O50": 2.13, "Hf19–O76": 2.5, "Hf20–S226": 2.56, "Hf24–S226": 2.47, "Hf39–O105": 2.28, "Hf40–O209": 2.16, "Hf40–S226": 2.58, "O44–Si136": 1.92}, "broken_bonds_angstrom": {"Hf5–O170": 2.85, "Hf9–O204": 3.14, "Hf10–O220": 3.01, "Hf11–O69": 3.34, "Hf17–O78": 2.85, "Hf20–O50": 3.54, "Hf28–O89": 3.19, "Hf35–O43": 3.08}, "largest_move_of_a_host_atom_angstrom": {"within 5 Å": 1.04, "beyond": 1.03}, "localised_orbitals": [{"eV": -0.12, "spin": "both", "filling": 1.0, "share_on_the_near_atoms": 0.54, "largest_shares": {"S226": 0.29, "O119": 0.09, "O98": 0.06, "O46": 0.06}}, {"eV": 0.28, "spin": "both", "filling": 1.0, "share_on_the_near_atoms": 0.79, "largest_shares": {"S226": 0.51, "O50": 0.09}}, {"eV": 0.71, "spin": "both", "filling": 1.0, "share_on_the_near_atoms": 0.92, "largest_shares": {"S226": 0.65}}], "included_correction_for_periodic_images_eV": -0.01, "near_atoms_angstrom": {"S226": [0.0, 0.0, 0.0], "Hf24": [-0.14, -2.46, 0.06], "Hf20": [0.95, -0.35, -2.35], "Hf40": [-2.1, 1.47, 0.31], "O50": [-1.22, 2.25, -1.31], "O46": [-1.06, 2.11, 1.89], "O195": [1.78, -2.07, -1.47], "O91": [2.78, 0.23, -1.45], "O114": [-2.88, -0.7, -1.3], "O162": [-1.98, -2.41, 0.98], "O72": [1.13, -2.68, 1.52], "O49": [0.53, 0.47, 3.25], "O80": [-0.79, -2.71, -1.9], "O69": [1.29, 1.56, -2.98], "O109": [-0.82, -0.42, -3.56], "Si125": [-0.07, 1.98, 3.13], "O207": [-3.42, 0.23, 1.43], "Hf10": [3.74, -1.46, -0.85], "O179": [3.56, -1.85, 1.02], "Hf8": [3.4, 1.89, -2.47], "Hf25": [-4.48, 0.38, -2.45], "O177": [-5.43, -0.55, -0.72], "O215": [4.19, -3.21, -1.81], "O220": [4.6, 0.23, -3.18], "O84": [0.25, 2.18, -5.81], "O163": [3.53, 2.45, -4.5], "O100": [5.38, 2.67, -2.62], "Hf17": [4.57, -0.47, -5.06], "Hf11": [2.24, 2.16, -6.12], "O160": [-3.73, 4.01, -4.24], "O194": [3.21, 0.25, -6.28], "O181": [1.85, 4.12, -6.13], "O56": [-5.23, 1.13, -5.49], "Hf9": [-5.45, 3.09, -4.88], "O65": [1.53, 1.24, -8.07], "O113": [-4.37, 2.93, -6.91], "O204": [3.9, 2.46, -7.48], "O184": [4.99, 4.72, -5.96], "Hf12": [3.46, 0.72, -8.48], "O63": [1.55, -4.41, -8.62], "O218": [3.36, 5.08, -8.09], "Hf13": [5.07, 4.08, -7.9], "O214": [1.9, 3.84, -10.25], "O54": [2.76, -3.02, -10.6], "O183": [4.82, -4.03, -9.49], "Hf5": [3.04, -5.12, -9.95], "O212": [4.7, 4.46, -10.04], "Hf21": [-1.09, -4.49, -11.23], "O170": [0.82, -4.81, -11.71], "Si138": [1.77, -5.49, 11.54], "O213": [3.13, 5.18, -12.01]}}], "higher_forms_with_the_passivant": {"charge +6": {"HSE06": [{"eV_higher": 0.09, "net_spin_moment_mu_B": 0, "new_bonds_angstrom": {"Hf3–O97": 2.09, "Hf6–O180": 2.74, "Hf9–O64": 2.72, "Hf9–O100": 2.55, "Hf10–O210": 2.21, "Hf12–O74": 2.54, "Hf14–O171": 2.19, "Hf29–O211": 2.31, "Hf34–S226": 2.97, "Hf35–O120": 2.23, "Hf36–O78": 2.26, "Hf37–O186": 2.35, "Hf38–O73": 2.36, "Hf38–O103": 2.17, "Hf39–O105": 2.56, "Hf40–O98": 2.18, "Hf40–O164": 2.39, "Hf40–O209": 2.08, "O50–S226": 1.43, "O114–S226": 1.52, "O195–S226": 1.61}, "broken_bonds_angstrom": {"Hf3–O114": 4.08, "Hf6–O98": 3.8, "Hf7–O211": 3.32, "Hf9–O204": 3.4, "Hf10–O195": 3.66, "Hf11–O69": 3.05, "Hf12–O194": 3.31, "Hf17–O78": 4.74, "Hf18–O171": 3.18, "Hf20–O50": 3.73, "Hf25–O114": 3.95, "Hf28–O89": 3.14, "Hf29–O97": 3.17, "Hf33–O195": 4.53, "Hf34–O50": 3.43, "Hf36–O114": 3.26, "Hf38–O106": 3.47, "Hf38–O109": 3.56, "Hf40–O50": 3.43}}], "r²SCAN": [{"eV_higher": 0.04, "net_spin_moment_mu_B": 0, "new_bonds_angstrom": {"Hf3–O97": 2.1, "Hf6–O180": 2.7, "Hf9–O64": 2.7, "Hf9–O100": 2.52, "Hf10–O210": 2.22, "Hf12–O74": 2.53, "Hf14–O171": 2.2, "Hf17–O106": 2.8, "Hf29–O211": 2.32, "Hf34–S226": 2.96, "Hf35–O120": 2.23, "Hf36–O78": 2.25, "Hf37–O186": 2.36, "Hf38–O73": 2.36, "Hf38–O103": 2.18, "Hf39–O105": 2.56, "Hf40–O98": 2.18, "Hf40–O164": 2.39, "Hf40–O209": 2.08, "O50–S226": 1.44, "O114–S226": 1.53, "O195–S226": 1.63}, "broken_bonds_angstrom": {"Hf3–O114": 4.08, "Hf6–O98": 3.81, "Hf7–O211": 3.32, "Hf9–O204": 3.4, "Hf10–O195": 3.63, "Hf11–O69": 3.04, "Hf12–O194": 3.29, "Hf17–O78": 4.76, "Hf18–O171": 3.18, "Hf20–O50": 3.74, "Hf25–O114": 3.96, "Hf28–O89": 3.13, "Hf29–O97": 3.17, "Hf33–O195": 4.52, "Hf34–O50": 3.4, "Hf36–O114": 3.25, "Hf37–O184": 3.18, "Hf38–O106": 3.47, "Hf38–O109": 3.57, "Hf40–O50": 3.42}}, {"eV_higher": 0.97, "net_spin_moment_mu_B": 0, "new_bonds_angstrom": {"Hf3–O97": 2.14, "Hf10–O210": 2.33, "Hf12–O74": 2.69, "Hf14–O171": 2.19, "Hf22–O216": 2.32, "Hf24–O114": 2.18, "Hf35–O120": 2.5, "Hf36–O78": 2.15, "Hf37–O186": 2.49, "Hf38–O73": 2.72, "Hf40–O98": 2.09, "Hf40–O164": 2.34, "Hf40–O209": 2.02, "O46–S226": 1.82, "O50–S226": 1.51, "O114–S226": 1.48}, "broken_bonds_angstrom": {"Hf2–O89": 2.88, "Hf3–O114": 4.26, "Hf6–O98": 3.69, "Hf9–O204": 3.09, "Hf10–O220": 3.23, "Hf11–O69": 3.13, "Hf12–O194": 3.18, "Hf17–O78": 4.83, "Hf18–O171": 3.03, "Hf22–O82": 3.06, "Hf25–O114": 5.07, "Hf29–O97": 3.42, "Hf31–O85": 2.88, "Hf33–O195": 3.05, "Hf36–O114": 3.7, "Hf38–O109": 3.21, "Hf40–O50": 3.45, "Hf40–O114": 3.37}}]}, "charge +5": {"r²SCAN": [{"eV_higher": 0.09, "net_spin_moment_mu_B": 1, "new_bonds_angstrom": {"Hf3–O97": 2.15, "Hf10–O210": 2.21, "Hf14–O171": 2.25, "Hf22–O216": 2.34, "Hf24–S226": 2.88, "Hf36–O78": 2.18, "Hf37–O186": 2.51, "Hf40–O98": 2.12, "Hf40–O164": 2.27, "Hf40–O209": 2.05, "O50–S226": 1.54, "O114–S226": 1.51}, "broken_bonds_angstrom": {"Hf2–O89": 2.92, "Hf3–O114": 3.96, "Hf6–O98": 3.57, "Hf10–O220": 3.21, "Hf11–O69": 2.86, "Hf17–O78": 4.73, "Hf22–O82": 3.06, "Hf25–O114": 3.66, "Hf29–O97": 3.35, "Hf33–O195": 2.89, "Hf36–O114": 2.85, "Hf38–O109": 2.87, "Hf40–O50": 3.56}}, {"eV_higher": 0.84, "net_spin_moment_mu_B": 1, "new_bonds_angstrom": {"Hf3–O97": 2.1, "Hf6–O180": 2.61, "Hf9–O64": 2.8, "Hf9–O100": 2.59, "Hf10–O210": 2.25, "Hf12–O74": 2.56, "Hf14–O171": 2.19, "Hf29–O211": 2.39, "Hf35–O120": 2.29, "Hf36–O78": 2.2, "Hf37–O186": 2.41, "Hf38–O73": 2.58, "Hf38–O103": 2.63, "Hf39–O105": 2.55, "Hf40–O98": 2.12, "Hf40–O164": 2.36, "Hf40–O209": 2.09, "O50–S226": 1.5, "O114–S226": 1.54, "O195–S226": 1.62}, "broken_bonds_angstrom": {"Hf3–O114": 4.02, "Hf6–O98": 3.6, "Hf7–O211": 3.24, "Hf9–O204": 3.36, "Hf10–O195": 3.71, "Hf11–O69": 3.19, "Hf12–O194": 3.22, "Hf17–O78": 4.76, "Hf18–O171": 2.95, "Hf20–O50": 3.06, "Hf21–O102": 2.85, "Hf25–O114": 3.91, "Hf28–O89": 2.96, "Hf29–O97": 3.25, "Hf33–O195": 4.41, "Hf36–O114": 3.23, "Hf38–O109": 3.36, "Hf40–O50": 3.42}}]}, "charge +4": {"r²SCAN": [{"eV_higher": 0.25, "net_spin_moment_mu_B": 0, "new_bonds_angstrom": {"Hf3–O97": 2.12, "Hf6–O180": 2.56, "Hf14–O171": 2.25, "Hf22–O216": 2.41, "Hf24–O114": 2.26, "Hf35–O120": 2.44, "Hf36–O78": 2.13, "Hf37–O186": 2.47, "Hf38–O73": 2.75, "Hf40–O98": 2.18, "Hf40–O209": 2.1, "O44–Si136": 1.93, "O50–S226": 1.63, "O114–S226": 1.63}, "broken_bonds_angstrom": {"Hf2–O89": 2.95, "Hf3–O114": 4.0, "Hf6–O98": 3.86, "Hf9–O204": 2.94, "Hf10–O220": 3.07, "Hf17–O78": 4.86, "Hf18–O171": 3.04, "Hf22–O82": 3.02, "Hf24–O195": 3.08, "Hf25–O114": 4.43, "Hf29–O97": 3.47, "Hf31–O85": 2.87, "Hf36–O114": 3.33, "Hf37–O184": 3.14, "Hf40–O50": 3.48}}, {"eV_higher": 0.45, "net_spin_moment_mu_B": 0, "new_bonds_angstrom": {"Hf3–O97": 2.15, "Hf10–O210": 2.28, "Hf14–O171": 2.35, "Hf22–O216": 2.3, "Hf24–O114": 2.54, "Hf35–O120": 2.75, "Hf36–O78": 2.2, "Hf40–O209": 2.1, "O50–S226": 1.63, "O114–S226": 1.6}, "broken_bonds_angstrom": {"Hf2–O89": 2.9, "Hf3–O114": 4.08, "Hf10–O195": 2.93, "Hf10–O220": 3.13, "Hf17–O78": 4.78, "Hf22–O82": 3.1, "Hf25–O114": 4.23, "Hf29–O97": 3.4, "Hf33–O195": 3.06, "Hf36–O114": 3.26, "Hf40–O50": 3.47}}, {"eV_higher": 0.51, "net_spin_moment_mu_B": 0, "new_bonds_angstrom": {"Hf3–O97": 2.16, "Hf10–O210": 2.24, "Hf14–O171": 2.33, "Hf22–O216": 2.33, "Hf24–S226": 2.88, "Hf35–O120": 2.65, "Hf36–O78": 2.16, "Hf37–O186": 2.61, "Hf40–O164": 2.61, "Hf40–O209": 2.06, "O50–S226": 1.64, "O114–S226": 1.57}, "broken_bonds_angstrom": {"Hf3–O114": 4.05, "Hf10–O195": 2.88, "Hf10–O220": 3.03, "Hf17–O78": 4.65, "Hf22–O82": 3.09, "Hf25–O114": 3.49, "Hf29–O97": 3.33, "Hf36–O114": 2.83, "Hf40–O50": 3.85}}, {"eV_higher": 0.98, "net_spin_moment_mu_B": 0, "new_bonds_angstrom": {"Hf9–O100": 2.65, "Hf14–O171": 2.63, "Hf24–S226": 2.82, "Hf39–O105": 2.34, "Hf40–O98": 2.09, "Hf40–O164": 2.42, "Hf40–O209": 2.05, "Hf40–S226": 2.71, "O50–S226": 1.58, "O114–S226": 1.63}, "broken_bonds_angstrom": {"Hf6–O98": 3.7, "Hf9–O204": 2.9, "Hf11–O69": 2.96, "Hf17–O78": 3.07, "Hf28–O89": 3.12, "Hf40–O50": 3.29, "Hf40–O114": 3.39}}, {"eV_higher": 1.5, "net_spin_moment_mu_B": 0, "new_bonds_angstrom": {"Hf24–S226": 2.98, "Hf39–O105": 2.63, "Hf40–O48": 2.7, "Hf40–O164": 2.68, "Hf40–O209": 2.05, "Hf40–S226": 2.74, "O50–S226": 1.58, "O114–S226": 1.65}, "broken_bonds_angstrom": {"Hf17–O78": 2.98, "Hf28–O89": 2.98, "Hf40–O50": 3.41, "Hf40–O114": 3.33}}]}, "charge +3": {"HSE06": [{"eV_higher": 0.04, "net_spin_moment_mu_B": 1, "new_bonds_angstrom": {"Hf3–O97": 2.15, "Hf10–O210": 2.2, "Hf14–O171": 2.26, "Hf22–O102": 2.26, "Hf22–O216": 2.39, "Hf24–S226": 2.63, "Hf36–O78": 2.23, "Hf40–O98": 2.08, "Hf40–O164": 2.27, "Hf40–O209": 2.07, "O114–S226": 1.59}, "broken_bonds_angstrom": {"Hf2–O89": 2.98, "Hf3–O114": 4.11, "Hf6–O98": 3.36, "Hf10–O220": 3.18, "Hf17–O78": 4.69, "Hf22–O82": 3.05, "Hf25–O114": 3.67, "Hf29–O97": 3.38, "Hf31–O85": 2.85, "Hf40–O50": 3.4, "Hf40–O207": 3.1}}], "r²SCAN": [{"eV_higher": 0.15, "net_spin_moment_mu_B": 1, "new_bonds_angstrom": {"Hf3–O97": 2.16, "Hf10–O210": 2.21, "Hf14–O171": 2.26, "Hf22–O216": 2.38, "Hf24–S226": 2.62, "Hf36–O78": 2.23, "Hf40–O98": 2.08, "Hf40–O164": 2.27, "Hf40–O209": 2.06, "O114–S226": 1.6}, "broken_bonds_angstrom": {"Hf2–O89": 2.94, "Hf3–O114": 4.09, "Hf6–O98": 3.36, "Hf10–O220": 3.16, "Hf17–O78": 4.7, "Hf22–O82": 3.03, "Hf25–O114": 3.67, "Hf29–O97": 3.36, "Hf31–O85": 2.83, "Hf40–O50": 3.42, "Hf40–O207": 3.05}}, {"eV_higher": 0.39, "net_spin_moment_mu_B": 1, "new_bonds_angstrom": {"Hf14–O171": 2.59, "Hf16–O60": 2.82, "Hf24–S226": 2.89, "Hf40–O209": 2.06, "Hf40–S226": 2.7, "O50–S226": 1.59}, "broken_bonds_angstrom": {"Hf3–O114": 3.33, "Hf17–O78": 3.13, "Hf28–O89": 2.87, "Hf40–O50": 3.41}}, {"eV_higher": 0.55, "net_spin_moment_mu_B": 1, "new_bonds_angstrom": {"Hf3–O97": 2.18, "Hf10–O210": 2.25, "Hf14–O171": 2.33, "Hf22–O216": 2.34, "Hf24–S226": 2.64, "Hf35–O120": 2.68, "Hf36–O78": 2.17, "Hf40–O164": 2.59, "Hf40–O209": 2.06, "O114–S226": 1.61}, "broken_bonds_angstrom": {"Hf2–O89": 2.85, "Hf3–O114": 4.03, "Hf10–O195": 2.93, "Hf10–O220": 3.04, "Hf17–O78": 4.64, "Hf22–O82": 3.08, "Hf25–O114": 3.59, "Hf29–O97": 3.35, "Hf40–O50": 3.8}}]}, "charge +2": {"HSE06": [{"eV_higher": 0.08, "net_spin_moment_mu_B": 0, "new_bonds_angstrom": {"Hf14–O171": 2.51, "Hf24–S226": 2.71, "Hf40–O98": 2.17, "Hf40–O209": 2.09, "Hf40–S226": 2.66, "O44–Si136": 1.94, "O50–S226": 1.67}, "broken_bonds_angstrom": {"Hf6–O98": 3.71, "Hf40–O50": 3.26, "Hf40–O114": 3.44}}], "r²SCAN": [{"eV_higher": 0.04, "net_spin_moment_mu_B": 0, "new_bonds_angstrom": {"Hf14–O171": 2.62, "Hf24–S226": 2.89, "Hf40–O209": 2.13, "Hf40–S226": 2.71, "O50–S226": 1.72}, "broken_bonds_angstrom": {"Hf3–O114": 3.18, "Hf10–O220": 2.92, "Hf17–O78": 3.02, "Hf35–O43": 2.94, "Hf40–O50": 3.25}}, {"eV_higher": 0.17, "net_spin_moment_mu_B": 0, "new_bonds_angstrom": {"Hf16–O60": 2.83, "Hf24–S226": 2.92, "Hf40–O209": 2.08, "Hf40–S226": 2.65, "O50–S226": 1.7}, "broken_bonds_angstrom": {"Hf40–O50": 3.36, "Hf40–O114": 3.36}}, {"eV_higher": 0.2, "net_spin_moment_mu_B": 0, "new_bonds_angstrom": {"Hf9–O100": 2.75, "Hf14–O171": 2.62, "Hf20–S226": 2.68, "Hf24–S226": 2.79, "Hf35–O120": 2.7, "Hf39–O105": 2.34, "Hf40–O209": 2.08, "O44–Si136": 1.93, "O50–S226": 1.73}, "broken_bonds_angstrom": {"Hf9–O204": 2.92, "Hf10–O220": 2.93, "Hf11–O69": 3.16, "Hf20–O50": 3.04, "Hf28–O89": 3.15, "Hf40–O114": 3.02}}, {"eV_higher": 0.81, "net_spin_moment_mu_B": 2, "new_bonds_angstrom": {"Hf3–O107": 2.66, "Hf6–O79": 2.2, "Hf9–O64": 2.68, "Hf9–O100": 2.32, "Hf10–O210": 2.28, "Hf10–O219": 2.72, "Hf14–O50": 2.26, "Hf16–O60": 2.54, "Hf16–O225": 2.34, "Hf17–O69": 2.18, "Hf17–O106": 2.35, "Hf19–O76": 2.76, "Hf20–O80": 2.25, "Hf22–O216": 2.5, "Hf23–O215": 2.4, "Hf24–O114": 2.26, "Hf24–S226": 2.72, "Hf25–O56": 2.12, "Hf34–O91": 2.11, "Hf38–O73": 2.58, "Hf38–O103": 2.62, "Hf39–O105": 2.25, "Hf40–O209": 2.13}, "broken_bonds_angstrom": {"Hf1–O79": 3.14, "Hf3–O114": 3.2, "Hf5–O170": 2.86, "Hf6–O80": 3.32, "Hf9–O204": 3.49, "Hf10–O91": 4.37, "Hf16–O102": 2.83, "Hf17–O78": 3.9, "Hf20–O50": 3.95, "Hf22–O113": 3.37, "Hf24–O195": 3.64, "Hf25–O114": 3.69, "Hf28–O89": 3.25, "Hf29–O56": 3.39, "Hf34–O69": 3.87, "Hf35–O43": 3.3, "Hf38–O109": 2.83, "Hf39–O84": 2.83}}]}, "charge +1": {"r²SCAN": [{"eV_higher": 0.25, "net_spin_moment_mu_B": 1, "new_bonds_angstrom": {"Hf9–O100": 2.48, "Hf14–O50": 2.29, "Hf20–S226": 2.64, "Hf24–S226": 2.62, "Hf39–O105": 2.26, "Hf40–O209": 2.12, "Hf40–S226": 2.73, "O44–Si136": 1.92}, "broken_bonds_angstrom": {"Hf9–O204": 3.04, "Hf10–O220": 2.92, "Hf11–O69": 3.28, "Hf20–O50": 3.52, "Hf28–O89": 3.18, "Hf40–O114": 3.12}}, {"eV_higher": 0.49, "net_spin_moment_mu_B": 1, "new_bonds_angstrom": {"Hf24–S226": 2.57, "Hf40–O209": 2.17, "Hf40–S226": 2.59, "O44–Si136": 1.94}, "broken_bonds_angstrom": {"Hf40–O50": 2.97, "Hf40–O114": 3.03}}, {"eV_higher": 0.54, "net_spin_moment_mu_B": 1, "new_bonds_angstrom": {"Hf24–S226": 2.61, "Hf40–O209": 2.16, "Hf40–S226": 2.59}, "broken_bonds_angstrom": {"Hf40–O50": 3.25, "Hf40–O114": 3.12}}, {"eV_higher": 0.61, "net_spin_moment_mu_B": 1, "new_bonds_angstrom": {"Hf9–O100": 2.57, "Hf14–O171": 2.6, "Hf24–S226": 2.49, "Hf39–O105": 2.14, "Hf40–O98": 2.24, "Hf40–O209": 2.27, "Hf40–S226": 2.65, "O44–Si136": 1.87}, "broken_bonds_angstrom": {"Hf2–O105": 3.01, "Hf6–O98": 3.43, "Hf11–O69": 2.9, "Hf28–O89": 3.31, "Hf40–O114": 3.04}}, {"eV_higher": 0.65, "net_spin_moment_mu_B": 1, "new_bonds_angstrom": {"Hf14–O171": 2.48, "Hf24–S226": 2.55, "Hf40–O98": 2.18, "Hf40–O209": 2.14, "Hf40–S226": 2.61, "O44–Si136": 1.91}, "broken_bonds_angstrom": {"Hf6–O98": 3.64, "Hf34–O69": 2.86, "Hf40–O50": 3.26, "Hf40–O114": 3.32}}]}, "charge 0": {"r²SCAN": [{"eV_higher": 0.37, "net_spin_moment_mu_B": 0, "new_bonds_angstrom": {"Hf6–O79": 2.22, "Hf9–O64": 2.7, "Hf9–O100": 2.29, "Hf10–O210": 2.35, "Hf10–O219": 2.82, "Hf14–O50": 2.12, "Hf16–O60": 2.77, "Hf17–O69": 2.05, "Hf17–O106": 2.4, "Hf19–O76": 2.42, "Hf20–O80": 2.25, "Hf20–S226": 2.64, "Hf23–O215": 2.38, "Hf24–O114": 2.73, "Hf24–S226": 2.46, "Hf25–O56": 2.12, "Hf34–O91": 2.07, "Hf38–O73": 2.76, "Hf38–O103": 2.69, "Hf39–O105": 2.27, "Hf40–O209": 2.22, "Hf40–S226": 2.64, "O44–Si136": 1.97}, "broken_bonds_angstrom": {"Hf1–O79": 3.01, "Hf9–O204": 3.47, "Hf10–O91": 4.51, "Hf17–O78": 3.61, "Hf20–O50": 3.66, "Hf20–O69": 2.85, "Hf22–O113": 3.17, "Hf24–O195": 3.43, "Hf25–O114": 3.25, "Hf28–O89": 3.23, "Hf29–O56": 3.28, "Hf34–O69": 3.87, "Hf35–O43": 3.29, "Hf38–O109": 3.03}}]}}, "run_times": ["r²SCAN relaxation in our DFT code, 63 runs (224 to 225 atoms): 109 to 1,750 s each on 16 vCPUs (AMD EPYC, AMD EPYC 9755, Intel Xeon, Intel Xeon 6975P-C).", "search of the defect's forms with the learned potential PET-MAD, 4 runs (224 to 225 atoms): 139 to 304 s each on 16 vCPUs (AMD EPYC, Intel Xeon).", "r²SCAN single point with a search for lower states in our DFT code, 12 runs (224 to 225 atoms): 203 to 1,211 s each on 16 vCPUs (AMD EPYC, AMD EPYC 9755, Intel Xeon).", "r²SCAN rough single points on the proposed forms in our DFT code, 4 runs (224 to 225 atoms): 69 to 219 s each on 16 vCPUs (AMD EPYC, AMD EPYC 9755, Intel Xeon).", "relaxations with a learned potential, and not DFT, 18 runs (224 to 225 atoms): 6 to 19 s each on one shared H100.", "HSE06 relaxation in our DFT code, 7 runs (224 to 225 atoms): 585 to 2,111 s each on 16 vCPUs (AMD EPYC, AMD EPYC 9755, Intel Xeon).", "HSE06 single point with a search for lower states in our DFT code (225 atoms): 48 s on one H200.", "HSE06 relaxation in our DFT code, 6 runs (224 to 225 atoms): 609 to 4,253 s each on 32 vCPUs (AMD EPYC, AMD EPYC 9755, Intel Xeon).", "HSE06 single point with a search for lower states in our DFT code, 8 runs (224 to 225 atoms): 953 to 2,502 s each on 32 vCPUs (AMD EPYC, AMD EPYC 9755, Intel Xeon).", "HISS single point with a search for lower states in our DFT code, 5 runs (224 to 225 atoms): 61 to 104 s each on one H100.", "HISS single point with a search for lower states in our DFT code (225 atoms): 75 s on one H200.", "TASK single point with a search for lower states in our DFT code, 5 runs (224 to 225 atoms): 15 to 24 s each on one H100.", "TASK single point with a search for lower states in our DFT code, 6 runs (225 atoms): 191 to 733 s each on 16 vCPUs (AMD EPYC, Intel Xeon).", "r²SCAN relaxation in our DFT code, 9 runs (225 atoms): 13 to 43 s each on one H100.", "r²SCAN single point with a search for lower states in our DFT code, 2 runs (225 atoms): 16 to 17 s each on one H100.", "HSE06 relaxation in our DFT code, 4 runs (225 atoms): 23 to 40 s each on one H100.", "HSE06 single point with a search for lower states in our DFT code, 2 runs (225 atoms): 49 to 86 s each on one H100.", "HISS single point with a search for lower states in our DFT code, 5 runs (225 atoms): 1,011 to 2,108 s each on 32 vCPUs (AMD EPYC, Intel Xeon)."]}